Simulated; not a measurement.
{"material": "amorphous Ge₃₀Sb₂₁Se₄₉", "family": "selector and phase-change alloys", "design": {"base": "Se", "second": "Sb", "second_percent": 21, "third": "Ge", "third_percent": 30, "fourth": null, "fourth_percent": 0}, "nominal_atomic_percent": {"Ge": 30.0, "Sb": 21.0, "Se": 49.0}, "method": "One cell of this glass, which learned potentials quenched from the melt and DFT then relaxed. One cell's values scatter about the glass's. The melts were cooled under a load, which was chosen to bring six trial glasses near their measured densities. So fast a quench leaves more disorder than a real glass has, and the composition may really crystallise or unmix. The cells were relaxed in r²SCAN+rVV10 at one k-point, without spin, first by VASP and then more tightly by our DFT code, which moved this cell's atoms by up to 0.98 Å. The density, the neighbours, the spectrum and HSE06's levels are our DFT code's, of the cells as it left them. The moduli, the formation energy and any dielectric constant are VASP's, of the cells as VASP had left them. A cell counts as relaxed if no force is over 0.15 eV/Å. A learned potential proposes how the ions follow a strain or a field, and directions in which it slides are pinned. That can leave one cell's modulus a fifth too high. The moduli are Voigt's averages, an upper bound. Neighbours are counted within 0.4 Å of the sum of their covalent radii but not across four-membered rings, and their means are over the atoms. The mean bond length averages each kind of bond's median. The formation energy is from the elements' crystals and molecules, whose runs had their own cutoff and k-meshes, with no correction. The electrons' responses are plain r²SCAN's. The spectrum is our DFT code's, of independent electrons on a 2×2×2 mesh, with the empty bands raised by HSE06's shift. Tauc's line is fitted where α is 100,000 to 400,000 per cm. The index is at 1550 nm, from that spectrum alone. The index leaves out the defects' absorption, below the Tauc gap or under 0.25 eV in r²SCAN. From that cut up to the foot of the range of Tauc's fit, or to 0.2 eV above the cut if that is higher, ε₂ is capped by a curve of Tauc's form, (1 − cut/E)², which is scaled to meet the spectrum there, so that ε₂ falls to zero with no step. That shape is a choice. The cut, and the share of ε₂ that the cap keeps, are the whole glass's. A nearly gapless cell's index can be a fifth from the others'. In plain r²SCAN this cell's gap is 0.78 eV at Γ, but 0.59 eV on the spectrum's mesh, so a gap at Γ overstates its band gap.", "check_against_measurements": {"summary": "Against measurements on chalcogenide films and glasses, this method's mean error, and its root-mean-square error in a change, were: density 3% low and 4% (32 cases, and 1 with no value); Young's modulus 14% low and 20% (32 cases); index 7% high and 11% (18 cases); dielectric constant κ 4% high and 24% (8 cases, and 2 with no value); Tauc gap 22% low and 29% (27 cases). Over amorphous materials of all sorts, they were 1% high and 2% for 50 bond lengths, and 1% high and 13% for 53 coordination numbers. Between like materials the Tauc gap did no better than predicting no change. There were too few cases to judge dielectric constant κ. No formation energy or thermal conductivity was compared. The check didn't have the cap on the spectrum, or our DFT code's relaxation, spectra and levels, so the errors with those are untested.", "properties": {"density": {"bar": "met", "least_change_taken_as_resolved": "10%"}, "Young's modulus": {"bar": "missed, with an error in a change of 20%, against a bar of 13% and 44% for predicting no change", "least_change_taken_as_resolved": "22%"}, "refractive index": {"bar": "missed, with an error in a change of 11%, against a bar of 3.5% and 22% for predicting no change", "least_change_taken_as_resolved": "13%"}, "mean bond length": {"bar": "missed, with an error in a change of 2.7% among films, against a bar of 2% and 22% for predicting no change", "least_change_taken_as_resolved": "4%"}, "mean coordination number": {"bar": "missed, with an error in a change of 13% (15% among films), against a bar of 10% and 69% for predicting no change", "least_change_taken_as_resolved": "17%"}}, "failed": {"Tauc gap, between like materials": "an error in a change of 29%, against a bar of 9% and 24% for predicting no change"}}, "atoms_in_the_cell": {"Ge": 31, "Sb": 22, "Se": 51}, "density_g_per_cm3": 5.043, "youngs_modulus_gpa": null, "mean_coordination": 2.808, "mean_bond_length_angstrom": 2.58, "formation_energy_ev_per_atom": -0.105, "refractive_index": 3.541, "tauc_gap_ev": 0.938, "bulk_modulus_gpa": null, "shear_modulus_gpa": null, "hse06_gap_between_levels_at_gamma_ev": 1.088, "failures": ["It gave no response to a field. As VASP had left it, its Born charges missed their sum rule by over 0.1 e an atom, as a stalled run's can, and it is left out."], "structure_from_the_learned_potential": {"cubic_cell_side_angstrom": 14.279, "positions_angstrom": {"Ge": [[9.943, 5.418, 1.971], [0.088, 6.656, 1.745], [13.673, 10.209, 14.23], [10.274, 13.417, 4.004], [7.974, 7.892, 3.526], [7.416, 6.398, 8.478], [10.846, 11.983, 1.944], [12.499, 3.999, 6.604], [7.747, 12.404, 6.98], [5.781, 6.666, 5.849], [1.54, 14.017, 11.445], [0.47, 6.319, 5.384], [9.539, 8.57, 12.703], [10.036, 3.138, 9.404], [5.021, 12.4, 3.421], [14.196, 9.421, 5.592], [2.538, 8.48, 2.961], [11.321, 7.499, 4.951], [5.389, 9.571, 8.451], [10.316, 2.259, 11.725], [3.536, 9.315, 5.094], [12.133, 11.776, 6.559], [4.248, 1.798, 10.108], [10.756, 8.023, 0.645], [12.751, 8.24, 10.389], [4.376, 12.653, 8.972], [4.876, 1.512, 5.79], [12.025, 12.032, 10.21], [11.93, 0.688, 5.095], [1.477, 10.19, 9.303], [3.318, 10.955, 0.688]], "Sb": [[3.101, 4.706, 0.083], [7.118, 10.466, 0.767], [0.98, 0.724, 7.463], [13.943, 2.936, 13.304], [1.271, 1.004, 0.452], [8.708, 5.868, 12.138], [9.414, 13.789, 8.68], [7.741, 14.203, 3.746], [7.256, 2.485, 4.988], [5.302, 3.363, 2.888], [1.489, 13.209, 5.231], [12.311, 3.378, 1.398], [8.278, 13.078, 11.27], [8.317, 1.123, 1.179], [12.356, 14.22, 7.622], [1.504, 7.671, 12.194], [0.554, 2.722, 2.713], [12.132, 0.647, 12.973], [9.847, 5.829, 9.458], [3.896, 5.596, 9.632], [6.705, 3.975, 13.315], [3.855, 1.946, 13.755]], "Se": [[0.508, 3.858, 6.081], [12.337, 2.933, 8.727], [13.367, 14.238, 10.745], [8.339, 7.224, 1.108], [11.084, 2.905, 4.963], [8.169, 1.358, 12.164], [7.499, 8.072, 6.759], [13.943, 0.475, 3.709], [5.863, 6.461, 3.549], [5.226, 1.061, 1.583], [13.416, 11.616, 4.532], [2.014, 2.145, 10.835], [3.864, 10.596, 10.329], [2.284, 5.163, 11.829], [5.839, 7.382, 10.123], [13.647, 10.468, 11.272], [1.625, 7.627, 9.585], [12.912, 12.423, 0.847], [7.475, 10.95, 8.959], [8.014, 3.784, 1.539], [10.599, 12.281, 12.183], [8.503, 1.849, 8.133], [8.834, 12.491, 0.632], [9.897, 11.525, 5.599], [4.381, 13.457, 5.663], [3.298, 2.756, 4.529], [5.249, 12.02, 14.057], [9.378, 5.953, 4.39], [13.327, 7.008, 12.52], [12.78, 9.777, 7.619], [7.411, 9.668, 12.599], [2.628, 11.942, 2.716], [5.035, 14.049, 10.959], [1.6, 11.077, 13.38], [5.66, 3.707, 10.563], [3.706, 2.172, 7.809], [12.909, 6.0, 3.693], [5.301, 6.007, 14.061], [5.617, 10.305, 4.82], [2.124, 6.124, 3.269], [4.03, 8.703, 1.142], [3.628, 7.371, 6.528], [10.624, 9.697, 2.492], [2.077, 10.571, 6.52], [12.018, 6.287, 7.04], [0.319, 9.105, 2.3], [1.808, 13.11, 9.095], [10.304, 8.945, 10.505], [11.014, 1.112, 1.563], [6.136, 4.767, 7.252], [10.672, 4.371, 12.877]]}}, "structure_relaxed_by_dft": {"cubic_cell_side_angstrom": 14.342, "positions_angstrom": {"Ge": [[10.061, 5.716, 1.785], [0.305, 6.697, 1.686], [13.742, 10.247, 0.139], [10.287, 13.446, 4.135], [8.167, 8.079, 3.546], [7.396, 6.418, 8.597], [10.901, 12.06, 2.056], [12.554, 3.985, 6.608], [7.696, 12.413, 7.275], [5.87, 6.779, 5.867], [1.507, 13.936, 11.43], [0.547, 6.235, 5.371], [9.903, 9.797, 12.763], [9.973, 3.096, 9.4], [5.059, 12.547, 3.471], [14.265, 9.398, 5.672], [2.692, 8.551, 2.967], [11.626, 7.485, 4.831], [5.287, 9.524, 8.639], [10.327, 2.159, 11.668], [3.624, 9.453, 5.108], [12.171, 11.819, 6.597], [4.236, 1.753, 10.093], [10.792, 8.355, 0.443], [12.733, 8.123, 10.392], [4.299, 12.594, 8.932], [4.929, 1.643, 5.805], [12.075, 11.854, 10.192], [12.002, 0.702, 5.108], [1.344, 10.146, 9.332], [3.309, 11.05, 0.698]], "Sb": [[3.236, 4.7, 0.064], [7.048, 10.681, 0.791], [0.869, 0.611, 7.442], [13.901, 2.822, 13.279], [1.276, 0.979, 0.374], [8.877, 5.891, 12.371], [9.352, 13.855, 8.939], [7.778, 14.334, 3.804], [7.323, 2.56, 4.947], [5.375, 3.453, 2.891], [1.347, 13.191, 5.187], [12.368, 3.337, 1.389], [7.948, 13.063, 11.311], [8.364, 1.188, 1.204], [12.401, 14.3, 7.634], [1.407, 7.599, 12.166], [0.584, 2.643, 2.658], [12.112, 0.586, 12.945], [9.744, 5.758, 9.63], [3.969, 5.493, 9.654], [6.888, 4.007, 13.453], [3.868, 1.901, 13.795]], "Se": [[0.515, 3.8, 6.16], [12.318, 2.961, 8.756], [13.371, 14.144, 10.769], [8.388, 7.543, 1.056], [11.175, 2.926, 4.918], [8.192, 1.28, 12.286], [7.598, 8.095, 6.902], [13.945, 0.419, 3.616], [6.069, 6.625, 3.564], [5.114, 1.128, 1.656], [13.476, 11.553, 4.559], [1.992, 2.018, 10.863], [3.726, 10.603, 10.403], [2.367, 5.129, 11.901], [5.813, 7.37, 10.26], [13.724, 10.34, 11.303], [1.559, 7.59, 9.581], [12.957, 12.488, 0.917], [7.359, 10.921, 9.252], [8.184, 3.911, 1.535], [10.51, 12.16, 12.191], [8.355, 1.795, 8.237], [8.912, 12.605, 0.677], [9.869, 11.589, 5.732], [4.327, 13.68, 5.635], [3.433, 3.057, 4.624], [5.174, 12.196, 14.092], [9.607, 6.089, 4.25], [13.316, 6.872, 12.496], [12.755, 9.795, 7.655], [7.493, 9.851, 12.715], [2.684, 11.953, 2.78], [5.01, 14.027, 10.916], [1.527, 11.191, 13.528], [5.641, 3.645, 10.654], [3.715, 2.195, 7.831], [13.138, 5.91, 3.546], [5.414, 6.016, 14.156], [5.696, 10.476, 4.914], [2.299, 6.174, 3.231], [4.099, 8.798, 1.063], [3.695, 7.465, 6.488], [10.973, 9.719, 2.497], [2.088, 10.63, 6.547], [12.101, 6.27, 6.971], [0.438, 9.133, 2.381], [1.737, 13.071, 9.054], [10.313, 8.818, 10.634], [11.007, 1.084, 1.538], [6.072, 4.861, 7.321], [10.747, 4.191, 12.911]]}}, "structure_as_vasp_had_left_it": {"cubic_cell_side_angstrom": 14.347, "positions_angstrom": {"Ge": [[10.01, 5.472, 1.949], [0.201, 6.656, 1.68], [13.742, 10.276, 14.341], [10.302, 13.449, 4.09], [8.098, 7.961, 3.568], [7.436, 6.473, 8.566], [10.903, 12.062, 1.996], [12.537, 3.994, 6.615], [7.636, 12.415, 7.244], [5.825, 6.75, 5.873], [1.537, 14.045, 11.439], [0.496, 6.263, 5.35], [9.682, 8.847, 12.768], [10.023, 3.166, 9.451], [5.058, 12.488, 3.475], [14.246, 9.41, 5.669], [2.603, 8.508, 2.974], [11.5, 7.489, 4.885], [5.322, 9.573, 8.6], [10.392, 2.279, 11.754], [3.567, 9.409, 5.11], [12.154, 11.833, 6.558], [4.283, 1.805, 10.135], [10.894, 8.116, 0.613], [12.835, 8.286, 10.36], [4.431, 12.734, 9.002], [4.909, 1.52, 5.826], [12.124, 12.131, 10.198], [12.01, 0.704, 5.102], [1.415, 10.305, 9.343], [3.34, 10.991, 0.699]], "Sb": [[3.2, 4.711, 0.074], [7.131, 10.574, 0.815], [0.89, 0.618, 7.4], [13.967, 2.931, 13.326], [1.3, 0.985, 0.334], [8.866, 5.95, 12.298], [9.341, 13.904, 8.845], [7.763, 14.278, 3.792], [7.273, 2.495, 4.959], [5.294, 3.355, 2.908], [1.354, 13.186, 5.163], [12.395, 3.332, 1.423], [8.238, 13.134, 11.399], [8.297, 1.108, 1.164], [12.422, 14.287, 7.634], [1.461, 7.695, 12.193], [0.624, 2.645, 2.633], [12.159, 0.626, 12.996], [9.838, 5.865, 9.557], [3.979, 5.589, 9.66], [6.833, 4.059, 13.424], [3.895, 1.916, 13.762]], "Se": [[0.489, 3.832, 6.123], [12.351, 2.974, 8.764], [13.445, 0.03, 10.758], [8.443, 7.317, 1.107], [11.14, 2.92, 4.943], [8.236, 1.378, 12.276], [7.541, 8.142, 6.847], [13.961, 0.433, 3.609], [5.992, 6.529, 3.569], [5.132, 1.054, 1.604], [13.474, 11.559, 4.526], [2.037, 2.115, 10.875], [3.794, 10.697, 10.393], [2.377, 5.206, 11.901], [5.869, 7.432, 10.245], [13.749, 10.539, 11.301], [1.637, 7.714, 9.61], [12.978, 12.487, 0.892], [7.363, 10.953, 9.24], [8.069, 3.789, 1.566], [10.653, 12.336, 12.185], [8.346, 1.89, 8.323], [8.905, 12.557, 0.621], [9.862, 11.597, 5.698], [4.348, 13.552, 5.687], [3.327, 2.806, 4.592], [5.259, 12.077, 14.106], [9.511, 5.997, 4.393], [13.344, 6.998, 12.465], [12.734, 9.824, 7.65], [7.466, 9.749, 12.716], [2.68, 11.933, 2.757], [5.069, 14.126, 11.013], [1.588, 11.198, 13.497], [5.668, 3.739, 10.662], [3.768, 2.191, 7.855], [13.031, 5.936, 3.576], [5.387, 6.041, 14.21], [5.665, 10.385, 4.88], [2.21, 6.123, 3.233], [4.089, 8.741, 1.122], [3.646, 7.421, 6.501], [10.798, 9.724, 2.493], [2.064, 10.63, 6.558], [12.068, 6.28, 7.018], [0.38, 9.109, 2.307], [1.822, 13.169, 9.064], [10.367, 8.963, 10.52], [10.965, 1.085, 1.502], [6.112, 4.865, 7.349], [10.762, 4.341, 12.999]]}}, "notes_on_the_results": {"why_null": "Values of youngs_modulus_gpa, bulk_modulus_gpa and shear_modulus_gpa that aren't known to be sound are left out."}, "run_times": ["melt and quench on a learned NEP in LAMMPS, and an anneal on PET-MAD-S 1.6, 6 runs (96 to 104 atoms): 1,001 to 1,107 s each on 4 vCPUs (AMD EPYC).", "r²SCAN+rVV10 relaxation in our DFT code, 6 runs (96 to 104 atoms): 104 to 577 s each on 8 vCPUs (AMD EPYC, Intel Xeon).", "r²SCAN optical spectrum and HSE06 levels in our DFT code, 6 runs (96 to 104 atoms): 109 to 180 s each on 16 vCPUs (AMD EPYC, Intel Xeon)."]}